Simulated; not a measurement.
{"formula": "Ag2MnSnCl6", "space_group": "R-3", "property": "Mössbauer parameters", "of": {"nucleus": "119Sn"}, "method": {"name": "r²SCAN+rVV10", "program": "dft", "known_error": "In our tests its isomer shifts missed 27 measured ones by 0.12 mm/s on average, and its splittings were typically a quarter off, and too large for tin(II)."}, "notes": ["The parameters are for atoms at rest. Velocities are for the γ ray of 23.87 keV. They are calculated without the U, on the structure and in the magnetic order that r²SCAN+U+rVV10 gave. The splitting has the sign of eQVzz, for the excited level's tabulated quadrupole moment Q of −132 mb (Stone, IAEA, INDC(NDS)-0833, 2021).", "The hyperfine field rests on the calculated magnetic order, leaves out its orbital and dipolar parts, and isn't given as a value. At Sb in Pd₂MnSb it was 15% too large (Phys. Rev. C 13, OSTI 7362589).", "The isomer shift is against CaSnO₃ or SnO₂, from the density at the nucleus by a straight line that is fitted to the measured shifts of 27 sites. How well it ranks similar crystals hasn't been tested.", "Spin–orbit coupling is left out, which can move the gradients at and beside Sn. In our tests it moved some heavy elements' by next to nothing, and Bi's in Bi₂Se₃ by over half.", "The gradients are those of the magnetic state, whose order, uneven filling of the orbitals or slight distortion can give a site a gradient or an asymmetry that the structure's symmetry forbids.", "The remaining notes are on the crystal's structure and ground state.", "In our tests on five chlorides and bromides, the gap in r²SCAN with a U was up to 1.5 eV too narrow.", "r²SCAN+U+rVV10 can choose the wrong magnetic order, or give one to a crystal that really has none."], "caution": "The crystal's structure or ground state is in some doubt; see the notes after the results.", "values": {"sites": {"Sn": {"isomer_shift_mm_per_s": 4.35, "quadrupole_splitting_mm_per_s": 0.13, "Vzz_1e21_V_per_m2": -1.54, "asymmetry": 0.07, "Vzz_axis": "along c", "contact_hyperfine_field_T": null}}}, "structure": {"cell": {"a": 6.728, "c": 19.02}, "sites": [["Ag", "6c", 0, 0, 0.3138], ["Mn", "3a", 0, 0, 0], ["Sn", "3b", 0, 0, 0.5], ["Cl", "18f", 0.0152, 0.3164, 0.0768]], "relaxed_in": "r²SCAN+U+rVV10 (U = 1.7 eV on Mn)", "starting_structure": "a calculated one from the Alexandria database"}, "ground_state": {"method": "r²SCAN+U+rVV10", "program": "dft", "energy_above_hull_meV_per_atom": 45, "magnetic_order": "antiferromagnetic"}, "notes_on_the_results": {"notes": ["At Sn the calculation gives a contact hyperfine field of zero.", "By Löwdin's projections, Sn's valence shell holds 1.96 s and 1.30 p electrons, of which the p orbital along the axis of Vzz holds 0.47 electrons, and the two across it 0.42 each on average. These counts move charge from anions to cations, so they compare only between sites with like neighbours, and to about 0.03 electron. In our tests an imbalance of under 0.2 electron followed the gradient poorly. In a few test crystals an s electron was worth about +3.6 mm/s of shift, and a p electron −0.4.", "The remaining notes are on the crystal's structure and ground state.", "The crystal's relaxation moved far from the starting structure.", "The crystal's relaxation began in space group R3 with 10 atoms in the primitive cell, and ended within 0.03 Å of the higher symmetry of space group R-3."]}, "run_times": {"this_property": ["r²SCAN+rVV10 single point, 2 runs (20 atoms, spin-polarised): 16 s (18 k-points) and 21 s (90 k-points) on 16 vCPUs.", "r²SCAN+rVV10 single point with electric field gradients (20 atoms, 90 k-points, spin-polarised): 54 s on 16 vCPUs (AMD EPYC).", "r²SCAN+rVV10 single point (20 atoms, 90 k-points, spin-polarised): 2.2 min on 16 vCPUs (Intel Xeon).", "Together these used 60 vCPU-minutes."]}}